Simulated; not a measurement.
{"formula": "CoIrSn4", "space_group": "P4/mmm", "property": "Mössbauer parameters", "of": {"nucleus": "193Ir"}, "method": {"name": "r²SCAN", "program": "dft", "known_error": "These runs use's own PAW data, which differ from the ground state's."}, "notes": ["Spin–orbit coupling is left out, which can move the gradients at and beside Ir and Sn. In our tests it moved some heavy elements' by next to nothing, and Bi's in Bi₂Se₃ by over half.", "The remaining notes are on the crystal's structure and ground state.", "r²SCAN puts the magnetic metals Cr, Fe and Co too low in energy beside many of their compounds, so one that has been made can seem unstable, most of all where that element is among its competing phases. r²SCAN puts grey tin, the reference for Sn, about 0.1 eV per atom too far below white tin, the metal (against the real difference in Mehl et al., arXiv:2010.07168). So a metal's formation energy can be about 0.1 eV too high for each Sn atom, as our fit to measured intermetallics also finds, with a wide scatter. That changes its energy above the hull only where elemental Sn is a competing phase."], "caution": "Some of these results are doubtful; see the notes after them.", "values": {"sites": {"Ir": {"isomer_shift_mm_per_s": -0.14, "quadrupole_splitting_mm_per_s": -0.16}}}, "structure": {"cell": {"a": 4.413, "c": 6.301}, "sites": [["Co", "1a", 0, 0, 0], ["Ir", "1d", 0.5, 0.5, 0.5], ["Sn", "4i", 0, 0.5, 0.24]], "relaxed_in": "r²SCAN", "starting_structure": "a calculated one from the Open Quantum Materials Database"}, "ground_state": {"method": "r²SCAN", "program": "dft", "energy_above_hull_meV_per_atom": 41, "magnetic_order": "none"}, "notes_on_the_results": {"notes": ["The parameters are for atoms at rest. Velocities are for the γ ray of 73 keV. The splitting has the sign of eQVzz, for the ground level's tabulated quadrupole moment Q of +751 mb (Stone, IAEA, INDC(NDS)-0833, 2021).", "At Ir, a coarser mesh of k-points changes the quadrupole splitting by 0.05 mm/s.", "So its gradient, in 10²¹ V/m², isn't given as a value: Vzz = −1.02 along c and η = 0.", "By Löwdin's projections in the DFT code, Ir's d orbitals hold 8.29 electrons, and dxy + dx²−y² − (dxz + dyz)/2 − dz² is +0.04, with z along the axis of Vzz. These counts move charge from anions to cations, so they compare only between sites with like neighbours, and to about 0.03 electron. A positive imbalance makes Vzz more positive, but uneven p orbitals, which aren't counted, often outweigh it.", "The isomer shift is against Ir metal, from the density at the nucleus by a straight line that is fitted to the measured shifts of 7 sites. So few sites make the known error itself unsure, and five of them are complex ions, which we calculated in salts of our own choice."]}, "run_times": {"this_property": ["r²SCAN single point with electric field gradients (6 atoms, 3,042 k-points): 64 s on 4 vCPUs (Intel Xeon).", "r²SCAN single point with electric field gradients on a coarser k-mesh as a check (6 atoms, 1,400 k-points): 21 s on 4 vCPUs (Intel Xeon).", "r²SCAN single point (6 atoms, 720 k-points): 17 s on 4 vCPUs (AMD EPYC).", "Together these used 6.8 vCPU-minutes."]}}